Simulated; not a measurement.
{"formula": "V4InC2S", "space_group": "P-6m2", "property": "magnetic ground state among collinear orders", "method": {"name": "r²SCAN", "program": "dft", "known_error": "On metals of V to Ni other than oxides and halides in our tests, it told rightly whether a magnet has a net moment or is an antiferromagnet in 82 of 96, made strong magnets' net moments 14% too large on average, and gave moments to 13 of 22 that have no magnetic order. Its competing phases and elements may have used any of our builds. Put on one zero, their energies agreed within 0.13 meV per atom in nine of ten, but about one magnetic run in fifty ended in another state."}, "notes": ["The moments are spins alone, and a site's is that within a sphere whose radius is about 0.4 of its atom's shortest bond.", "A label such as V1 counts that element's sites, in the structure's order.", "The polarisation is averaged over about 0.1 eV."], "caution": "Some of these results are doubtful; see the notes after them.", "values": {"magnetic_order": "ferromagnetic", "kind_of_order_is_decided_in_this_method": false, "net_moment_μB_per_formula_unit": 0.26, "magnetisation_T": 0.031, "site_moments_μB": {"V1": 0.04, "V2": 0.07}, "spin_polarisation_at_fermi_level_percent": 1, "list_of_orders": [{"order": "parallel spins", "energy_meV_per_magnetic_atom": 0}, {"order": "no moments", "energy_meV_per_magnetic_atom": 0.1}]}, "structure": {"cell": {"a": 3.058, "c": 12.057}, "sites": [["V", "2g", 0, 0, 0.3653], ["V", "2h", "1/3", "2/3", 0.1933], ["In", "1a", 0, 0, 0], ["C", "2i", "2/3", "1/3", 0.2737], ["S", "1d", "1/3", "2/3", 0.5]], "relaxed_in": "r²SCAN", "starting_structure": "a calculated one from the Open Quantum Materials Database"}, "ground_state": {"method": "r²SCAN", "program": "dft", "energy_above_hull_meV_per_atom": 64}, "notes_on_the_results": {"notes": ["By their coarse meshes of k-points, the list's energies can be several meV off.", "The magnetic order is undecided, since the lowest states are too close to rank with confidence. The values are for one of them. DFT often gives a metal weak moments that the real one lacks, so this one's may not be real.", "No state is clearly lower than this one, of those found from seven collinear starts. The list's distances and energies, per V, are from rougher runs with fewer k-points, on the structure relaxed from parallel spins. With the two compared states relaxed and with the full k-points, the best other state lies 0.1 meV per V higher. One rougher run, whose opposed spins are slight within the atomic spheres, ended 0.9 meV per V above parallel spins, and isn't counted among the other states."]}}